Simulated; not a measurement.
{"series": "on α-cristobalite SiO₂(101) with 4.9 single silanols per nm²: first SiH₂(NEt₂)₂ binds at O–H and loses NEt₂ as HNEt₂; and in this step HY replaces the grafted group's NEt₂ with Y, releasing HNEt₂", "what_changes": "the molecule HY", "about": "These values are gathered from the members' own records, and the series may have further members that aren't given here. A pair of members is compared in the methods that have both. The methods disagree on it if two put it in opposite orders, each by more than any stated margin, and it's otherwise too close to tell if one is within that margin. Signs are counted likewise. A percentage is null where the mean size is within the margin. Agreement between methods doesn't show that they're right.", "quantities": [{"quantity": "the largest rise on the whole way from the reactants to the products, any desorption included, in eV", "methods_and_checks": ["Plane-wave PAW DFT on slabs in the DFT code, with no zero-point terms. A learned potential proposed the structures, r²SCAN+rVV10 converged them, and any other method is a single point on those. This sort of step missed our check against measurements. Against 4 measured apparent activation energies, of silanes with silica's OH and of water with Al–CH₃, with zero-point terms added, r²SCAN+rVV10 was off by 0.27 eV on average (31% of their mean size), and too low in 2. On the same structures the error was 0.26 eV (30%) in HSE06-D3(BJ), 0.28 eV (33%) in rev-vdW-DF2, 0.48 eV (56%) in RPBE. Of 5 differences over 0.3 eV between those cases, r²SCAN+rVV10 had the right sign in 3, and was off by 0.45 eV (55%) on average. One reference was measured in supercritical CO₂, and one is our slope through two measured rates. No barrier of a metal precursor, or on a nitride, was checked. As a rough test of energies, one molecule's ligand exchanges in r²SCAN+rVV10 released this share of a whole cycle's measured heat, which includes the film's condensation: 72% for Al₂O₃. RPBE has no dispersion term, so can put a state that dispersion binds, as it does a large adsorbed molecule, far too high. The methods' agreement is therefore also counted without it. A value “on a cluster” is a hybrid's on the slab, corrected to the named method on a cluster that is cut from it, and so isn't independent of that hybrid's."], "members": [{"member": "H₂O", "note": "Its own record lists a doubt.", "r²SCAN+rVV10": 0.88, "CCSD(T) on a cluster": 0.85, "HSE06-D3(BJ)": 0.9, "rev-vdW-DF2": 0.86, "RPBE": 0.75, "ωB97M-V": 0.85}, {"member": "NH₃", "note": "Its own record lists a doubt.", "r²SCAN+rVV10": 0.78, "CCSD(T) on a cluster": 0.83, "HSE06-D3(BJ)": 0.77, "rev-vdW-DF2": 0.76, "RPBE": 0.98, "ωB97M-V": 0.8}], "agreement": {"margin": 0.03, "all methods but CCSD(T) on a cluster and RPBE": {"on_each_member's_sign": {"agree": 2, "disagree": 0}, "on_each_pair's_order": {"agree": 1, "disagree": 0}}, "all methods": {"on_each_member's_sign": {"agree": 2, "disagree": 0}, "on_each_pair's_order": {"agree": 0, "disagree": 1}}, "HSE06-D3(BJ) against r²SCAN+rVV10": {"on_each_member's_sign": {"agree": 2, "disagree": 0}, "on_each_pair's_order": {"agree": 1, "disagree": 0}, "mean_difference": 0.005, "mean_absolute_difference_as_percent_of_the_mean_size": 1.8, "mean_absolute_difference_in_changes_between_members_as_percent_of_their_mean_size": 30.0}, "rev-vdW-DF2 against r²SCAN+rVV10": {"on_each_member's_sign": {"agree": 2, "disagree": 0}, "on_each_pair's_order": {"agree": 1, "disagree": 0}, "mean_difference": -0.02, "mean_absolute_difference_as_percent_of_the_mean_size": 2.4, "mean_absolute_difference_in_changes_between_members_as_percent_of_their_mean_size": 0.0}, "ωB97M-V against r²SCAN+rVV10": {"on_each_member's_sign": {"agree": 2, "disagree": 0}, "on_each_pair's_order": {"agree": 1, "disagree": 0}, "mean_difference": -0.005, "mean_absolute_difference_as_percent_of_the_mean_size": 3.0, "mean_absolute_difference_in_changes_between_members_as_percent_of_their_mean_size": 50.0}, "CCSD(T) on a cluster against r²SCAN+rVV10": {"on_each_member's_sign": {"agree": 2, "disagree": 0}, "on_each_pair's_order": {"agree": 0, "disagree": 0, "too_close_to_tell": 1}, "mean_difference": 0.01, "mean_absolute_difference_as_percent_of_the_mean_size": 4.8, "mean_absolute_difference_in_changes_between_members_as_percent_of_their_mean_size": 80.0}, "RPBE against r²SCAN+rVV10": {"on_each_member's_sign": {"agree": 2, "disagree": 0}, "on_each_pair's_order": {"agree": 0, "disagree": 1}, "mean_difference": 0.035, "mean_absolute_difference_as_percent_of_the_mean_size": 19.9, "mean_absolute_difference_in_changes_between_members_as_percent_of_their_mean_size": 330.0}}}, {"quantity": "the adsorption energy, in eV", "methods_and_checks": ["Plane-wave PAW DFT on slabs in the DFT code, with no zero-point terms. A learned potential proposed the structures, r²SCAN+rVV10 converged them, and any other method is a single point on those. This sort of step missed our check against measurements. Against 4 measured apparent activation energies, of silanes with silica's OH and of water with Al–CH₃, with zero-point terms added, r²SCAN+rVV10 was off by 0.27 eV on average (31% of their mean size), and too low in 2. On the same structures the error was 0.26 eV (30%) in HSE06-D3(BJ), 0.28 eV (33%) in rev-vdW-DF2, 0.48 eV (56%) in RPBE. Of 5 differences over 0.3 eV between those cases, r²SCAN+rVV10 had the right sign in 3, and was off by 0.45 eV (55%) on average. One reference was measured in supercritical CO₂, and one is our slope through two measured rates. No barrier of a metal precursor, or on a nitride, was checked. As a rough test of energies, one molecule's ligand exchanges in r²SCAN+rVV10 released this share of a whole cycle's measured heat, which includes the film's condensation: 72% for Al₂O₃. RPBE has no dispersion term, so can put a state that dispersion binds, as it does a large adsorbed molecule, far too high. The methods' agreement is therefore also counted without it. A value “on a cluster” is a hybrid's on the slab, corrected to the named method on a cluster that is cut from it, and so isn't independent of that hybrid's."], "members": [{"member": "H₂O", "note": "Its own record lists a doubt.", "r²SCAN+rVV10": -0.71, "CCSD(T) on a cluster": -0.64, "HSE06-D3(BJ)": -0.7, "rev-vdW-DF2": -0.64, "RPBE": -0.33, "ωB97M-V": -0.64}, {"member": "NH₃", "note": "Its own record lists a doubt.", "r²SCAN+rVV10": -0.68, "CCSD(T) on a cluster": -0.62, "HSE06-D3(BJ)": -0.68, "rev-vdW-DF2": -0.65, "RPBE": -0.34, "ωB97M-V": -0.62}], "agreement": {"margin": 0.03, "all methods but CCSD(T) on a cluster and RPBE": {"on_each_member's_sign": {"agree": 2, "disagree": 0}, "on_each_pair's_order": {"agree": 0, "disagree": 0, "too_close_to_tell": 1}}, "all methods": {"on_each_member's_sign": {"agree": 2, "disagree": 0}, "on_each_pair's_order": {"agree": 0, "disagree": 0, "too_close_to_tell": 1}}, "HSE06-D3(BJ) against r²SCAN+rVV10": {"on_each_member's_sign": {"agree": 2, "disagree": 0}, "on_each_pair's_order": {"agree": 0, "disagree": 0, "too_close_to_tell": 1}, "mean_difference": 0.005, "mean_absolute_difference_as_percent_of_the_mean_size": 0.7, "mean_absolute_difference_in_changes_between_members_as_percent_of_their_mean_size": null}, "rev-vdW-DF2 against r²SCAN+rVV10": {"on_each_member's_sign": {"agree": 2, "disagree": 0}, "on_each_pair's_order": {"agree": 0, "disagree": 0, "too_close_to_tell": 1}, "mean_difference": 0.05, "mean_absolute_difference_as_percent_of_the_mean_size": 7.2, "mean_absolute_difference_in_changes_between_members_as_percent_of_their_mean_size": null}, "ωB97M-V against r²SCAN+rVV10": {"on_each_member's_sign": {"agree": 2, "disagree": 0}, "on_each_pair's_order": {"agree": 0, "disagree": 0, "too_close_to_tell": 1}, "mean_difference": 0.065, "mean_absolute_difference_as_percent_of_the_mean_size": 9.4, "mean_absolute_difference_in_changes_between_members_as_percent_of_their_mean_size": null}, "CCSD(T) on a cluster against r²SCAN+rVV10": {"on_each_member's_sign": {"agree": 2, "disagree": 0}, "on_each_pair's_order": {"agree": 0, "disagree": 0, "too_close_to_tell": 1}, "mean_difference": 0.065, "mean_absolute_difference_as_percent_of_the_mean_size": 9.4, "mean_absolute_difference_in_changes_between_members_as_percent_of_their_mean_size": null}, "RPBE against r²SCAN+rVV10": {"on_each_member's_sign": {"agree": 2, "disagree": 0}, "on_each_pair's_order": {"agree": 0, "disagree": 0, "too_close_to_tell": 1}, "mean_difference": 0.36, "mean_absolute_difference_as_percent_of_the_mean_size": 51.8, "mean_absolute_difference_in_changes_between_members_as_percent_of_their_mean_size": null}}}, {"quantity": "the reaction energy, in eV", "methods_and_checks": ["Plane-wave PAW DFT on slabs in the DFT code, with no zero-point terms. A learned potential proposed the structures, r²SCAN+rVV10 converged them, and any other method is a single point on those. This sort of step missed our check against measurements. Against 4 measured apparent activation energies, of silanes with silica's OH and of water with Al–CH₃, with zero-point terms added, r²SCAN+rVV10 was off by 0.27 eV on average (31% of their mean size), and too low in 2. On the same structures the error was 0.26 eV (30%) in HSE06-D3(BJ), 0.28 eV (33%) in rev-vdW-DF2, 0.48 eV (56%) in RPBE. Of 5 differences over 0.3 eV between those cases, r²SCAN+rVV10 had the right sign in 3, and was off by 0.45 eV (55%) on average. One reference was measured in supercritical CO₂, and one is our slope through two measured rates. No barrier of a metal precursor, or on a nitride, was checked. As a rough test of energies, one molecule's ligand exchanges in r²SCAN+rVV10 released this share of a whole cycle's measured heat, which includes the film's condensation: 72% for Al₂O₃. RPBE has no dispersion term, so can put a state that dispersion binds, as it does a large adsorbed molecule, far too high. The methods' agreement is therefore also counted without it. A value “on a cluster” is a hybrid's on the slab, corrected to the named method on a cluster that is cut from it, and so isn't independent of that hybrid's."], "members": [{"member": "H₂O", "note": "Its own record lists a doubt.", "r²SCAN+rVV10": -0.49, "HSE06-D3(BJ)": -0.45, "rev-vdW-DF2": -0.43, "RPBE": -0.91, "ωB97M-V": -0.47}, {"member": "NH₃", "note": "Its own record lists a doubt.", "r²SCAN+rVV10": 0.0, "HSE06-D3(BJ)": -0.01, "rev-vdW-DF2": 0.02, "RPBE": -0.45, "ωB97M-V": 0.01}], "agreement": {"margin": 0.03, "all methods but RPBE": {"on_each_member's_sign": {"agree": 1, "disagree": 0, "too_close_to_tell": 1}, "on_each_pair's_order": {"agree": 1, "disagree": 0}}, "all methods": {"on_each_member's_sign": {"agree": 1, "disagree": 0, "too_close_to_tell": 1}, "on_each_pair's_order": {"agree": 1, "disagree": 0}}, "HSE06-D3(BJ) against r²SCAN+rVV10": {"on_each_member's_sign": {"agree": 1, "disagree": 0, "too_close_to_tell": 1}, "on_each_pair's_order": {"agree": 1, "disagree": 0}, "mean_difference": 0.015, "mean_absolute_difference_as_percent_of_the_mean_size": 10.2, "mean_absolute_difference_in_changes_between_members_as_percent_of_their_mean_size": 10.2}, "rev-vdW-DF2 against r²SCAN+rVV10": {"on_each_member's_sign": {"agree": 1, "disagree": 0, "too_close_to_tell": 1}, "on_each_pair's_order": {"agree": 1, "disagree": 0}, "mean_difference": 0.04, "mean_absolute_difference_as_percent_of_the_mean_size": 16.3, "mean_absolute_difference_in_changes_between_members_as_percent_of_their_mean_size": 8.2}, "ωB97M-V against r²SCAN+rVV10": {"on_each_member's_sign": {"agree": 1, "disagree": 0, "too_close_to_tell": 1}, "on_each_pair's_order": {"agree": 1, "disagree": 0}, "mean_difference": 0.015, "mean_absolute_difference_as_percent_of_the_mean_size": 6.1, "mean_absolute_difference_in_changes_between_members_as_percent_of_their_mean_size": 2.0}, "RPBE against r²SCAN+rVV10": {"on_each_member's_sign": {"agree": 1, "disagree": 0, "too_close_to_tell": 1}, "on_each_pair's_order": {"agree": 1, "disagree": 0}, "mean_difference": -0.435, "mean_absolute_difference_as_percent_of_the_mean_size": 177.6, "mean_absolute_difference_in_changes_between_members_as_percent_of_their_mean_size": 6.1}}}]}